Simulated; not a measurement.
{"formula": "SrPt5", "space_group": "P6/mmm", "property": "optical response and colour of a metal", "method": {"name": "r²SCAN", "program": "dft", "known_error": "In our tests on 21 metals, its reflectance near 633 nm missed the measured one by 4 percentage points in the median, but by 19 to 28 in copper, TiN and AuAl₂, and in an earlier test by 38 in VN."}, "notes": ["The spectrum is that of independent particles, without local fields or spin–orbit coupling. The free electrons' damping isn't calculated, but taken as 0.1 eV. The transitions between bands are smeared by 0.1 eV, and their lifetimes, which would smooth peaks and dips, are left out.", "A reflectance is a flat surface's at normal incidence, and the colour is that of its mirror reflection in daylight. They and ε are means over polarisations. The film is free-standing and has that mean ε, and the sunlight is AM1.5G. The sphere is far smaller than the wavelength, and a value for a range is a mean over photon energy.", "The lowest plasmon is taken as the first energy at which ε₁ rises through zero with an ε₂ under 2, or under 5 if that zero is sharp. The strongest peak of energy loss can lie far higher. Over 8 eV ε₁ often grazes zero, so the plasmon can be many eV wide, and another zero could have counted. Its energy hasn't been tested against measurement."], "values": {"unscreened_plasma_energy_of_free_electrons_eV": 4.83, "least_unscreened_plasma_energy_over_polarisations_eV": 4.51, "polarisation_of_plasmon_and_onset": "along c", "lowest_plasmon_eV": 12.57, "interband_onset_eV": null, "reflectance_percent": {"450 nm": 61, "550 nm": 65, "633 nm": 62, "650 nm": 62}, "permittivity_at_633_nm": {"ε1": -7.9, "ε2": 20}, "interband_ε2": {"0.5 eV": 112, "0.75 eV": 55, "1 eV": 52, "1.25 eV": 39, "1.5 eV": 28, "2 eV": 20, "3 eV": 12, "5 eV": 5.2}, "plasmonic_quality_−ε1/ε2_at_633_nm": 0.39, "colour_CIELAB": {"L*": 84, "a*": -2, "b*": 2, "C*": 3}, "sunlight_absorbed_by_an_opaque_piece_percent": 32, "daylight_through_a_10_nm_film_percent": 21, "width_of_hyperbolic_range_eV": 0.0, "absorption_of_a_small_sphere_in_water_um2_per_um3": {"400 to 700 nm": 15, "700 to 1350 nm": 4.1}, "mean_interband_ε2_from_800_to_2500_nm": 51}, "structure": {"cell": {"a": 5.453, "c": 4.354}, "sites": [["Sr", "1a", 0, 0, 0], ["Pt", "2c", "1/3", "2/3", 0], ["Pt", "3g", 0.5, 0, 0.5]], "relaxed_in": "r²SCAN", "starting_structure": "a measured one from the Crystallography Open Database"}, "ground_state": {"method": "r²SCAN", "program": "dft", "energy_above_hull_meV_per_atom": 0, "magnetic_order": "none"}, "notes_on_the_results": {"notes": ["The free electrons' plasma energy is 4.83 eV (4.5 across c and 5.4 along c). The plasmon is given for light polarised along c, where the crystal conducts best. That polarisation's ε₁ first rises through zero at 7.19 eV, but with an ε₂ of 2.3 that is too damped to count as a plasmon. With such a loss a zero counts only if its width is under a fifth of its energy, and this one's is 2.05 eV. The lowest zero that is sharp, or has little loss, is the plasmon at 12.57 eV.", "For light polarised along c, the ε₂ of the transitions between bands is already over 1 at 0.3 eV, the lowest energy that is looked at, so no onset is given. A clear window, in which it stays under 1 just above the plasmon, is looked for only where the plasmon lies under 5 eV.", "At 633 nm, by axis, ε is −1.7 + 20i across c and −20 + 21i along c. Depending on the polarisation, it reflects 55% across c and 75% along c, a contrast of 20 points.", "The absorption of a small sphere of it in water has no strong, clear peak between 0.5 and 5 eV, but rises to 99 μm² per μm³ by 5 eV. The sphere's plasmon needs ε₁ near −3.5 and a small ε₂.", "From 6.68 eV to 7.19 eV, ε₁ is negative for one polarisation and positive for another. But to count as hyperbolic it has to be larger in size than ε₂ in both, and no such range is 0.05 eV wide. Within that stretch it comes nearest at 6.96 eV, where ε is 0.65 + 3.5i across c and −0.44 + 2.8i along c."]}, "run_times": {"this_property": ["r²SCAN single point with independent-particle optics (6 atoms, 640 k-points, 64 empty bands): 25 min on 4 vCPUs (Intel Xeon)."]}}